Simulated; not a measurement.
{"formula": "Hg2CdO2(SeO4)", "space_group": "P-1", "property": "electric field gradients and quadrupole couplings", "method": {"name": "r²SCAN", "program": "dft", "known_error": "These runs use's own PAW data, which differ from the ground state's."}, "notes": ["The gradients are for atoms at rest. Vzz is the tensor's principal value of largest size. A coupling is the size of eQVzz/h, for the isotope's tabulated quadrupole moment Q (Stone, IAEA, INDC(NDS)-0833, 2021). A site's number counts its element's sites in the structure's order.", "Spin–orbit coupling is left out, which can move the gradients at and beside Hg. In our tests it moved some heavy elements' by next to nothing, and Bi's in Bi₂Se₃ by over half.", "The remaining notes are on the crystal's structure and ground state.", "The gap of an oxide of Zn, Cd, In or tetravalent Sn in r²SCAN is often half the real one."], "caution": "Some of these results are doubtful; see the notes after them.", "structure": {"cell": {"a": 6.917, "b": 7.197, "c": 7.535, "alpha": 74.8, "beta": 68.01, "gamma": 64.23}, "sites": [["Hg", "2i", 0.1555, 0.3569, 0.2951], ["Hg", "2i", 0.3421, 0.6407, 0.7048], ["Cd", "2i", 0.3336, 0.1364, 0.7119], ["Se", "2i", 0.2026, 0.8683, 0.185], ["O", "2i", 0.0595, 0.0735, 0.6707], ["O", "2i", 0.1505, 0.4784, 0.7403], ["O", "2i", 0.2249, 0.081, 0.0437], ["O", "2i", 0.2746, 0.6776, 0.0651], ["O", "2i", 0.3644, 0.793, 0.3261], ["O", "2i", 0.4493, 0.1989, 0.3628]], "relaxed_in": "r²SCAN", "starting_structure": "a measured one from the Crystallography Open Database"}, "values": {"sites": {"Hg1": {"Vzz_1e21_V_per_m2": -60.6, "asymmetry": 0.12, "Vzz_axis": "towards a neighbouring O", "isotope": "201Hg", "quadrupole_coupling_size_MHz": 567, "highest_NQR_line_MHz": 284}, "Hg2": {"Vzz_1e21_V_per_m2": -55.7, "asymmetry": 0.27, "Vzz_axis": "towards a neighbouring O", "isotope": "201Hg", "quadrupole_coupling_size_MHz": 521, "highest_NQR_line_MHz": 264}, "Cd": {"Vzz_1e21_V_per_m2": -4.18, "asymmetry": 0.9}, "Se": {"Vzz_1e21_V_per_m2": -2.39, "asymmetry": 0.39}, "O1": {"Vzz_1e21_V_per_m2": 16.5, "asymmetry": 0.08, "isotope": "17O", "quadrupole_coupling_size_MHz": 10.2, "highest_NQR_line_MHz": 3.05}, "O2": {"Vzz_1e21_V_per_m2": -14.4, "asymmetry": 0.51, "isotope": "17O", "quadrupole_coupling_size_MHz": 8.89, "highest_NQR_line_MHz": 2.55}, "O3": {"Vzz_1e21_V_per_m2": 16.8, "asymmetry": 0.26, "isotope": "17O", "quadrupole_coupling_size_MHz": 10.4, "highest_NQR_line_MHz": 3.08}, "O4": {"Vzz_1e21_V_per_m2": 17.1, "asymmetry": 0.15, "isotope": "17O", "quadrupole_coupling_size_MHz": 10.6, "highest_NQR_line_MHz": 3.17}, "O5": {"Vzz_1e21_V_per_m2": 16.6, "asymmetry": 0.19, "isotope": "17O", "quadrupole_coupling_size_MHz": 10.3, "highest_NQR_line_MHz": 3.07}, "O6": {"Vzz_1e21_V_per_m2": -9.6, "asymmetry": 0.81, "isotope": "17O", "quadrupole_coupling_size_MHz": 5.94, "highest_NQR_line_MHz": 1.62}}}, "ground_state": {"method": "r²SCAN", "program": "dft", "energy_above_hull_meV_per_atom": 0, "magnetic_order": "none"}, "notes_on_the_results": {"notes": ["We haven't compared a gradient at Hg1 and Hg2 with measurement, so the known error doesn't cover it.", "Where the asymmetry is near 1, Vzz's sign and axis say little."]}, "run_times": {"this_property": ["r²SCAN single point with electric field gradients (20 atoms, 150 k-points): 49 s on 4 vCPUs (Intel Xeon)."]}}